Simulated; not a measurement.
{"formula": "Cs3DyY2S6", "space_group": "C2/m", "property": "refractive index and optical absorption", "method": {"name": "r²SCAN+rVV10 by independent particles, moved to HSE06's gap, without excitons, local fields, phonons or spin–orbit coupling", "program": "our DFT code", "known_error": "We have no test with 4f electrons held in the core, and in our tests on 54 other crystals with direct gaps over 1.2 eV, it missed the refractive index measured below the gap by 3% on average."}, "notes": ["The 4f electrons of Dy are held in the core, so every transition from or to them is missing, and the real crystal can absorb light below these onsets.", "The onsets share the error of HSE06's gap. In our tests on six semiconductors with 4f electrons in the core, HSE06's gap was narrower than the measured one, mostly an edge of absorption, by 0.35 eV on average and by up to 0.6.", "Coordinates of k are in the reciprocal axes of the conventional cell.", "The remaining notes are on the crystal's structure and ground state.", "Dy is calculated as trivalent, with its 4f electrons held in the core, so their moment and levels are left out. Its PAW file is pslibrary's, regenerated with an added f projector that was set by agreement with VASP.", "The gap in r²SCAN+rVV10 is usually too narrow, but the 4f levels that are left out, above all Pr's and Tb's, can really lie inside a wide gap, and make the real one narrower still."], "values": {"refractive_index_at_long_wavelengths": 2.17, "electronic_permittivity": 4.7, "refractive_index_at_589_nm": 2.26, "refractive_index_at_589_nm_by_polarisation": {"perpendicular to the ab plane": 2.22, "along a": 2.29, "along b": 2.29}, "birefringence_at_long_wavelengths": 0.05, "birefringence_at_589_nm": 0.063, "abbe_number": 16, "onset_of_direct_absorption_at_1_per_μm_eV": 3.63, "onset_above_band_gap_eV": 0.59, "onset_of_direct_absorption_at_10_per_μm_eV": 3.79, "direct_absorption_at_589_nm_per_μm": 0, "efficiency_of_an_ideal_solar_cell_0.5_μm_thick_by_direct_absorption_percent": 0.7}, "structure": {"cell": {"a": 7.03, "b": 12.176, "c": 8.356, "beta": 106.29}, "sites": [["Cs", "2a", 0, 0, 0], ["Cs", "4g", 0, 0.3332, 0], ["Dy", "2d", 0, 0.5, 0.5], ["Y", "4h", 0, 0.1667, 0.5], ["S", "4i", 0.2282, 0, 0.6831], ["S", "8j", 0.2273, 0.3336, 0.683]], "relaxed_in": "r²SCAN+rVV10", "starting_structure": "a calculated one from the Alexandria database"}, "ground_state": {"method": "r²SCAN+rVV10", "program": "our DFT code", "energy_above_hull_meV_per_atom": 3, "magnetic_order_without_4f_moments": "none"}, "notes_on_the_results": {"notes": ["Every transition is moved up by 0.63 eV, which makes the least direct gap 3.38 eV, as in HSE06. The band gap in HSE06 is 3.04 eV, and without phonons nothing is absorbed between the two.", "The transition across r²SCAN+rVV10's least direct gap, at a point near k = (0.5, 0.39, −0.5), is forbidden or nearly so: its Kane energy 2|p|²/m is under 0.01 eV. The first transition at that point whose mean Kane energy is 1 eV or more lies 0.28 eV higher.", "The polarisations' onsets lie close together: their spread, from where one reaches 1 per μm to where all do, is 0.04 eV.", "Up to 10 eV, the mean ε₂, smoothed by 0.1 eV, has peaks of 5.1 at 4.6 eV and 8.6 at 7.7 eV.", "Sunlight (AM1.5G) offers 1.6 mA/cm² above the band gap of 3.04 eV, of which a film 500 nm thick on a mirror, with no reflection at its front, absorbs 0.3 by direct transitions. With only the radiative loss of a perfect absorber with that gap, a film's efficiency would be 0.7%. With so indirect a gap a real film also absorbs with a phonon's help, as silicon does, and could be far more efficient."]}, "run_times": {"this_property": ["Our DFT code, HSE06 single point with band energies (12 atoms, 30 k-points, bands at 5 k-points): 3.8 min on 16 vCPUs (Intel Xeon).", "Our DFT code, r²SCAN+rVV10 single point with independent-particle optics (12 atoms, 48 k-points, 124 bands, k·p interpolation between the k-points): 1.7 min on 4 vCPUs (Intel Xeon).", "Our DFT code, r²SCAN+rVV10 single point with independent-particle optics (12 atoms, 48 k-points, 1 k-point for the optics, 42 empty bands): 49 s on 4 vCPUs (Intel Xeon).", "Together these used 70 vCPU-minutes."]}}